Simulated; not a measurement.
{"formula": "RhSb3", "space_group": "Im-3", "property": "the elastic constants, and the bulk, shear and Young's moduli", "method": {"name": "small strains, starting from the crystal as relaxed in vdW-DF3-opt2", "program": "VASP 6.6.1", "run_in": "vdW-DF3-opt2", "as_run": ["VASP strained the relaxed crystal, in vdW-DF3-opt2."], "in_general": "The cell is strained slightly along each independent direction, its atoms are relaxed, and the elastic constants are read from the stresses, in the ground state's own method and magnetic order. The moduli are Hill's means for a dense polycrystal at 0 K. They say how a perfect crystal gives at first, and nothing of when it yields or breaks. Our DFT code, VASP or ABINIT gives the forces and stresses, and our own scripts fit the constants to them. Outside our DFT code they also relax the atoms, and they correct VASP's stress for its cutoff."}, "notes": ["VASP strained the relaxed crystal, in vdW-DF3-opt2."], "structure": {"cell": {"a": 9.327}, "sites": [["Rh", "8c", 0.25, 0.25, 0.25], ["Sb", "24g", 0, 0.1547, 0.3394]], "relaxed_in": "vdW-DF3-opt2", "starting_structure": "a measured one from the Crystallography Open Database"}, "values": {"bulk_modulus_in_GPa": 92, "shear_modulus_in_GPa": 53, "Young's_modulus_in_GPa": 134}, "notes_on_the_results": {"notes": ["Elastic constants in GPa (atoms relaxed under strains of about 2%): C₁₁ = 180, C₁₂ = 48.3, C₄₄ = 46.2.", "A polycrystal, by Hill's mean: bulk modulus 92.3 GPa, shear modulus 53.3 GPa, Young's modulus 134 GPa, Poisson's ratio 0.26."]}, "run_times": {"this_calculation": ["The learned potential PET-OMat, finite-difference Hessian to precondition DFT's relaxation, 2 runs (16 atoms): 10 s each on 4 vCPUs (AMD EPYC).", "VASP, vdW-DF3-opt2 relaxation in a fixed cell for the elastic constants, 2 runs (16 atoms, 7×7×7 k-mesh): 42 min (3 steps) and 53 min (4 steps) on 32 vCPUs (Intel Xeon).", "Together these used 50 vCPU-hours."]}}